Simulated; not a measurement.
{"formula": "MgGa5", "space_group": "C2/m", "property": "electric field gradients and quadrupole couplings", "method": {"name": "r²SCAN", "program": "dft", "known_error": "In our tests on 74 crystals, 83 quadrupole couplings of various elements lay typically 10% from the measured ones, and within 25% four times in five, though small ones can be far off."}, "notes": ["The gradients are for atoms at rest. Vzz is the tensor's principal value of largest size. A coupling is the size of eQVzz/h, for the isotope's tabulated quadrupole moment Q (Stone, IAEA, INDC(NDS)-0833, 2021). A site's number counts its element's sites in the structure's order."], "caution": "Some of these results are doubtful; see the notes after them.", "values": {"sites": {"Mg": {"Vzz_1e21_V_per_m2": 0.77, "asymmetry": 0.71, "isotope": "25Mg", "quadrupole_coupling_size_MHz": 3.69, "highest_NQR_line_MHz": 1.02}, "Ga1": {"Vzz_1e21_V_per_m2": 4.74, "asymmetry": 0.84, "Vzz_axis": "at 62° to its shortest bond (to Ga)", "isotope": "69Ga", "quadrupole_coupling_size_MHz": 19.6, "highest_NQR_line_MHz": 10.9}, "Ga2": {"Vzz_1e21_V_per_m2": -2.41, "asymmetry": 0.67, "Vzz_axis": "along b", "isotope": "69Ga", "quadrupole_coupling_size_MHz": 9.97, "highest_NQR_line_MHz": 5.34}, "Ga3": {"Vzz_1e21_V_per_m2": 4.35, "asymmetry": 0.09, "Vzz_axis": "at 61° to its shortest bond (to Ga)", "isotope": "69Ga", "quadrupole_coupling_size_MHz": 18.0, "highest_NQR_line_MHz": 9.01}}}, "structure": {"cell": {"a": 10.449, "b": 4.053, "c": 5.69, "beta": 115.25}, "sites": [["Mg", "2a", 0, 0, 0], ["Ga", "2c", 0, 0, 0.5], ["Ga", "4i", 0.3349, 0, 0.1172], ["Ga", "4i", 0.3429, 0, 0.6089]], "relaxed_in": "r²SCAN", "starting_structure": "a calculated one from the Alexandria database"}, "ground_state": {"method": "r²SCAN", "program": "dft", "energy_above_hull_meV_per_atom": 102, "magnetic_order": "none"}, "notes_on_the_results": {"notes": ["At Ga2, a coarser mesh of k-points changes the gradient by 7%.", "By Löwdin's projections, Ga1's p orbital along the axis of Vzz holds 0.55 electrons, and the two across it 0.72 each on average; Ga2's p orbital along the axis of Vzz holds 0.74 electrons, and the two across it 0.69 each on average; Ga3's p orbital along the axis of Vzz holds 0.57 electrons, and the two across it 0.73 each on average. These counts move charge from anions to cations, so they compare only between sites with like neighbours, and to about 0.03 electron. In our tests an imbalance of under 0.2 electron followed the gradient poorly.", "At Mg, a coarser mesh of k-points may change the gradient by up to a quarter, or by 0.04 × 10²¹ V/m² where it is small.", "Where the asymmetry is near 1, Vzz's sign and axis say little."]}, "run_times": {"this_property": ["r²SCAN single point with electric field gradients, 2 runs (6 atoms): 14 s (1,944 k-points) and 21 s (3,600 k-points) on 16 vCPUs (AMD EPYC).", "r²SCAN single point (6 atoms, 864 k-points): 27 s on 4 vCPUs (AMD EPYC).", "Together these used 11 vCPU-minutes."]}}